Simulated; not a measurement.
{"formula": "Mg10Si3O14(OH)4", "space_group": "Pnnm", "property": "electric field gradients and quadrupole couplings", "method": {"name": "r²SCAN", "program": "dft", "known_error": "In our tests on 74 crystals, 83 quadrupole couplings of various elements lay typically 10% from the measured ones, and within 25% four times in five, though small ones can be far off."}, "notes": ["The gradients are for atoms at rest. Vzz is the tensor's principal value of largest size. A coupling is the size of eQVzz/h, for the isotope's tabulated quadrupole moment Q (Stone, IAEA, INDC(NDS)-0833, 2021). A site's number counts its element's sites in the structure's order.", "Our tests had no ²H. Where water or a CH₃, NH₃ or NH₄ group turns, a measured coupling is an average, and can be far smaller.", "The remaining notes are on the crystal's structure and ground state.", "The measured crystal that matches it was made under high pressure, and may be only metastable at normal pressure.", "The gap in r²SCAN is typically 20 to 30% too narrow, by our tests."], "caution": "Some of these results are doubtful; see the notes after them.", "values": {"sites": {"Mg1": {"Vzz_1e21_V_per_m2": -0.61, "asymmetry": 0.09, "Vzz_axis": "at 22° to its shortest bond (to O)", "isotope": "25Mg", "quadrupole_coupling_size_MHz": 2.93, "highest_NQR_line_MHz": 0.877}, "Mg2": {"Vzz_1e21_V_per_m2": 0.5, "asymmetry": 0.29, "Vzz_axis": "along b", "isotope": "25Mg", "quadrupole_coupling_size_MHz": 2.42, "highest_NQR_line_MHz": 0.715}, "Mg3": {"Vzz_1e21_V_per_m2": 1.24, "asymmetry": 0.89, "Vzz_axis": "towards a neighbouring O", "isotope": "25Mg", "quadrupole_coupling_size_MHz": 5.96, "highest_NQR_line_MHz": 1.6}, "Mg4": {"Vzz_1e21_V_per_m2": 1.03, "asymmetry": 0.43, "Vzz_axis": "towards a neighbouring O", "isotope": "25Mg", "quadrupole_coupling_size_MHz": 4.95, "highest_NQR_line_MHz": 1.43}, "H": {"Vzz_1e21_V_per_m2": 3.65, "asymmetry": 0.04, "isotope": "2H", "quadrupole_coupling_size_MHz": 0.252, "highest_NQR_line_MHz": 0.192}, "Si1": {"Vzz_1e21_V_per_m2": 3.72, "asymmetry": 0.01}, "Si2": {"Vzz_1e21_V_per_m2": -0.142, "asymmetry": 0.04}, "O1": {"Vzz_1e21_V_per_m2": 6.32, "asymmetry": 0.09, "isotope": "17O", "quadrupole_coupling_size_MHz": 3.91, "highest_NQR_line_MHz": 1.17}, "O2": {"Vzz_1e21_V_per_m2": 6.09, "asymmetry": 0.08, "isotope": "17O", "quadrupole_coupling_size_MHz": 3.77, "highest_NQR_line_MHz": 1.13}, "O3": {"Vzz_1e21_V_per_m2": 4.63, "asymmetry": 0.24, "isotope": "17O", "quadrupole_coupling_size_MHz": 2.87, "highest_NQR_line_MHz": 0.851}, "O4": {"Vzz_1e21_V_per_m2": 11.7, "asymmetry": 0.13, "isotope": "17O", "quadrupole_coupling_size_MHz": 7.25, "highest_NQR_line_MHz": 2.17}, "O5": {"Vzz_1e21_V_per_m2": 3.75, "asymmetry": 0.16, "isotope": "17O", "quadrupole_coupling_size_MHz": 2.32, "highest_NQR_line_MHz": 0.692}, "O6": {"Vzz_1e21_V_per_m2": 6.43, "asymmetry": 0.27, "isotope": "17O", "quadrupole_coupling_size_MHz": 3.98, "highest_NQR_line_MHz": 1.18}}}, "structure": {"cell": {"a": 5.098, "b": 13.979, "c": 8.718}, "sites": [["Mg", "4e", 0, 0, 0.3417], ["Mg", "4f", 0, 0.5, 0.3215], ["Mg", "4g", 0.3315, 0.1737, 0], ["Mg", "8h", 0.1577, 0.8235, 0.176], ["H", "8h", 0.0782, 0.1915, 0.3977], ["Si", "2a", 0, 0, 0], ["Si", "4g", 0.0144, 0.3763, 0], ["O", "4g", 0.0075, 0.2586, 0], ["O", "4g", 0.293, 0.5857, 0], ["O", "4g", 0.3043, 0.921, 0], ["O", "8h", 0.0181, 0.2475, 0.3413], ["O", "8h", 0.1447, 0.0733, 0.1452], ["O", "8h", 0.1681, 0.4135, 0.1565]], "relaxed_in": "r²SCAN", "starting_structure": "a measured one from the Crystallography Open Database"}, "ground_state": {"method": "r²SCAN", "program": "dft", "energy_above_hull_meV_per_atom": 19, "magnetic_order": "none"}, "notes_on_the_results": {"notes": ["Where the asymmetry is near 1, Vzz's sign and axis say little."]}, "run_times": {"this_property": ["r²SCAN single point with electric field gradients (70 atoms, 60 k-points): 20 s on 16 vCPUs (AMD EPYC)."]}}